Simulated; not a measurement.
{"molecule": "Hf(NEtMe)4", "what": "How tetrakis(ethylmethylamido)hafnium (TEMAH) ionises, takes up an electron and breaks into ions, in the gas", "formula": "C12H32HfN4", "ligands": {"NEtMe": "ethylmethylamido"}, "about": "Each species is calculated as one molecule in vacuum, in its lowest form found. Molecules are chosen to fill series, and some have never been made.", "series": ["The ions of M(NEtMe)4, in the gas", "The ions of HfX4, in the gas", "The ions of HfCl₄₋ₙ(NEtMe)ₙ, in the gas", "The ions of Hf(NMe2)₄₋ₙ(NEtMe)ₙ, in the gas", "The ions of Hf(NEtMe)ₙ, in the gas", "Ions by the loss of NEtMe from M(NEtMe)4, in the gas", "Ions by the loss of X from HfX4, in the gas", "Ions by the loss of NEtMe from Hf(NEtMe)ₙ, in the gas"], "method": {"program": "PySCF 2.15.1, with density fitting. Our own code converges most of its orbitals, by direct minimisation, moves the atoms, and does some of its sums in a faster order.", "structures": "Relaxed in ωB97X-D3(BJ) and def2-TZVP (def2-SVP on C and H past 12 atoms), with core potentials beyond Kr, and with diffuse s and p functions for an anion. Differences of its forces gave the harmonic vibrations. Hirshfeld's charges and spins rest on spherical, spin-restricted Hartree–Fock atoms in their ground configurations, with fractional fillings.", "search": "A neutral's shapes, conformers and spins were searched with the learned potential OrbMol-v2, and then with DFT. Each ion was relaxed in its likely spins, first in def2-SVP, from the neutral's structure, from forms that the potential proposed and, with up to 8 atoms, from stretched and bent ones. It's the lowest form that any start reached, even if its bonds changed. Other isomers weren't searched for, and may lie lower.", "energies": "Differences of single points on those structures, with all electrons and scalar relativity (X2C), in x2c-TZVPPall with diffuse s, p and d functions (on H, x2c-TZVPall with a diffuse s). Each electronic state is the lowest found in ωB97X-D3(BJ), and the other methods start from it. Open shells are unrestricted, and so is a singlet where that was found to lower it. The main method is ωB97M-V, whose VV10 term is added after convergence, and B2GP-PLYP is a double hybrid. Each species has the spin that is lowest in ωB97M-V, unless all three other functionals put another lower. PBE0, and r²SCAN more so, tend to spread a hole or an extra electron too widely, which makes such ions too stable. An anion counts only if it holds its electron, in ωB97M-V and at its own structure, since the energy of one that doesn't depends on the basis.", "shared_terms": "Every method's value includes the same spin–orbit shift, from two-component X2C with Boettger's screening, in a split-valence basis, with 30% exact and 70% non-collinear Slater exchange, whose spin part is scaled where a transition metal's spin would otherwise change. In tests that scaling itself lowered a state by up to 0.14 eV (2% of an ionisation energy), and which states had it isn't recorded. The shift can also miss much of a degenerate level's lowering, which matters most in small radicals of heavy metals. Adiabatic values and thresholds are for 0 K, with the same unscaled zero-point energies. Vertical ones have none. An affinity is positive where the anion lies below the neutral.", "neutrals_whose_search_was_refined_in_PBE0-D3(BJ)_in_dft": ["Hf(NEtMe)4", "Hf(NEtMe)3", "NEtMe"]}, "checks_against_measurements": ["On 24 measured vertical ionisation energies of transition metals' compounds (d⁰ and d¹⁰ halides and oxides, metallocenes and two carbonyls), ωB97M-V is off by a mean of 0.22 eV (2.3%), which passes the limit of 5% that was set beforehand, as do its trends. It had no case like this one, so this counts as unchecked.", "On 23 measured adiabatic ionisation energies of transition metals' compounds (small oxides, carbonyls, Cp compounds and three monofluorides), ωB97M-V is off by a mean of 0.22 eV (2.9%), which passes the limit of 5% that was set beforehand, as do its trends. It had no case like this one, so this counts as unchecked.", "On 36 measured adiabatic electron affinities of transition metals' compounds (mostly oxides and carbonyls, with only two halides), ωB97M-V is off by a mean of 0.20 eV (9.8%), which passes the limit of 12% that was set beforehand, as do its trends. It had no case like this one, so this counts as unchecked.", "On 14 measured vertical detachment energies (two thirds of them of metal halides' closed-shell anions), ωB97M-V is off by a mean of 0.13 eV (2.7%), but that is too few to judge. It gave no value for 1 more. Its mean signed error is -2.0%, and its largest is 0.22 eV. Its differences between related molecules are 17% off, and 5 of the 5 that are clearly not zero have the right sign. The other methods' mean errors are PBE0-D3(BJ) 11.1% on 14, r²SCAN-D4 15.0% on 14, B2GP-PLYP-D3(BJ) 5.4% on 14, CCSD(T) 1.2% on 14.", "On 16 measured thresholds of dissociative ionisation (of halomethanes, three hydrides and three carbonyls), ωB97M-V is off by a mean of 0.25 eV (2.1%), which passes the limit of 3% that was set beforehand, as do its trends. It had no case like this one, so this counts as unchecked.", "Vertical affinities and the other thresholds have no check of their own."], "check_of_the_search": "120 of these molecules, of up to 25 atoms, were drawn at random and calculated again from other starts, with twice the search. Of 63 main-group ones, 59 kept their ionisation energies and adiabatic affinity within 0.05 eV (about 0.5% of an ionisation energy), and in 1 a value changed by over 0.2 eV or only one search found the ion. Of 57 with a transition metal, 54 kept their ionisation energies and adiabatic affinity within 0.05 eV (about 0.5% of an ionisation energy), and in none a value changed by over 0.2 eV or only one search found the ion.", "check_in_a_second_code": "Psi4 1.11 repeated ωB97M-V's single points for 56 small molecules drawn at random, from its own first guess and with no search for the electronic state. Of 99 adiabatic ionisation energies and affinities, 88 agree within 0.02 eV (about 0.2% of an ionisation energy, or 1% of an affinity), and 9 differ by over 0.1 eV. In 8 of those Psi4's total energies are the higher, as they would be if it stopped in a higher state. The median difference is 0.3 meV. ", "doubts": ["Some of these results are doubtful; see the notes after them."], "ionisation": {"vertical_ionisation_energy": {"eV": {"ωB97M-V": 7.4, "PBE0-D3(BJ)": 6.93, "r²SCAN-D4": 6.58, "B2GP-PLYP-D3(BJ)": 7.35}, "agreement": "They agree on its sign, and span 0.82 eV (11% of ωB97M-V's).", "of_which_eV": {"spin–orbit": -0.02}}, "adiabatic_ionisation_energy": {"eV": {"ωB97M-V": 6.86, "PBE0-D3(BJ)": 6.66, "r²SCAN-D4": 6.5, "B2GP-PLYP-D3(BJ)": 6.81}, "agreement": "They agree on its sign, and span 0.36 eV (5% of ωB97M-V's).", "of_which_eV": {"zero-point": 0.04, "spin–orbit": 0.0}}, "the_ion's_relaxation_from_the_neutral's_structure_in_ωB97M-V_eV": -0.6, "the_orbital_that_is_emptied_in_ωB97M-V": {"percent_on": {"N 2p": 75, "H 1s": 13, "C 2p": 6}, "rms_radius_Å": 2.2, "without_that_electron_it_is_a": "doublet"}}, "attachment": {"adiabatic_electron_affinity": {"eV": {"ωB97M-V": -0.73, "PBE0-D3(BJ)": -0.66, "r²SCAN-D4": -0.57, "B2GP-PLYP-D3(BJ)": -0.84}, "agreement": "They agree on its sign, and span 0.27 eV (37% of ωB97M-V's).", "of_which_eV": {"zero-point": 0.16, "spin–orbit": -0.02}}, "anion's_vertical_detachment_energy": {"eV": {"ωB97M-V": 0.2, "PBE0-D3(BJ)": 0.27, "r²SCAN-D4": 0.34, "B2GP-PLYP-D3(BJ)": 0.09}, "agreement": "They agree on its sign, and span 0.25 eV (125% of ωB97M-V's).", "of_which_eV": {"spin–orbit": 0.01}}, "the_extra_electron's_orbital_in_the_relaxed_anion_in_ωB97M-V": {"percent_on": {"Hf 5d": 72, "Hf 6s": 14}, "rms_radius_Å": 2.0, "without_that_electron_it_is_a": "singlet"}, "notes": ["At the neutral's structure, Hf(NEtMe)4⁻ isn't bound in these calculations, so no vertical affinity is given.", "In ωB97M-V the anion lies above the neutral and a free electron, so it's at best metastable."]}, "breaking": {"a_threshold_is": "The least energy that an electron has to bring, for two parts at rest in their lowest forms. An ion can appear later than that, since no barrier or rate of breaking is calculated, and attachment happens only at the molecule's resonances, which aren't calculated either. A negative threshold means that the step gives out energy. To break a bond into neutrals or an ion pair, an electron usually has to excite the molecule first, which can take several eV more than the energy given. Only the breaks that are listed were calculated, and another, such as one within a ligand or the loss of H2 or HX, may need less.", "breaks": [{"parts": [{"species": "Hf(NEtMe)3", "name": "tris(ethylmethylamido)hafnium", "spins": {"Hf(NEtMe)3": "doublet", "Hf(NEtMe)3⁺": "singlet", "Hf(NEtMe)3⁻": "singlet"}, "in_ωB97M-V_eV": {"adiabatic ionisation energy, to Hf(NEtMe)3⁺ (rearranged)": 4.81, "adiabatic electron affinity": 0.07}, "notes": ["Hf(NEtMe)3⁺ has 2 new Hf–C contacts at a bonding distance (2.69 Å).", "In the search's def2-SVP, the lowest form with the neutral's bonds is a triplet 2.5 eV higher, which may not be a minimum."]}, {"species": "NEtMe", "name": "ethylmethylaminyl radical", "spins": {"NEtMe": "doublet", "NEtMe⁺": "singlet", "NEtMe⁻": "singlet"}, "in_ωB97M-V_eV": {"adiabatic ionisation energy, to NEtMe⁺ (rearranged)": 5.19, "adiabatic electron affinity": 0.57}, "notes": ["NEtMe⁺ has 1 stretched or broken C–H bond (1.97 Å) and 1 new N–H contact at a bonding distance (1.02 Å).", "In the search's def2-SVP, the lowest form with the neutral's bonds is a triplet 3.6 eV higher, which may not be a minimum."]}], "thresholds": [{"bond dissociation energy at 0 K": "Hf(NEtMe)4 → Hf(NEtMe)3 + NEtMe", "eV": {"ωB97M-V": 4.17, "PBE0-D3(BJ)": 3.94, "r²SCAN-D4": 3.82, "B2GP-PLYP-D3(BJ)": 4.21}, "agreement": "They agree on its sign, and span 0.39 eV (9% of ωB97M-V's).", "of_which_eV": {"zero-point": -0.11, "spin–orbit": 0.02}}, {"dissociative ionisation": "e⁻ + Hf(NEtMe)4 → Hf(NEtMe)3⁺ (rearranged) + NEtMe + 2 e⁻", "eV": {"ωB97M-V": 8.98, "PBE0-D3(BJ)": 8.75, "r²SCAN-D4": 8.63, "B2GP-PLYP-D3(BJ)": 8.95}, "agreement": "They agree on its sign, and span 0.35 eV (4% of ωB97M-V's).", "of_which_eV": {"zero-point": -0.07, "spin–orbit": 0.0}, "dissociation_energy_of_Hf(NEtMe)4⁺_into_these_in_ωB97M-V_eV": 2.12}, {"dissociative ionisation": "e⁻ + Hf(NEtMe)4 → Hf(NEtMe)3 + NEtMe⁺ (rearranged) + 2 e⁻", "eV": {"ωB97M-V": 9.36, "PBE0-D3(BJ)": 9.21, "r²SCAN-D4": 9.18, "B2GP-PLYP-D3(BJ)": 9.38}, "agreement": "They agree on its sign, and span 0.20 eV (2% of ωB97M-V's).", "of_which_eV": {"zero-point": 0.02, "spin–orbit": 0.02}, "dissociation_energy_of_Hf(NEtMe)4⁺_into_these_in_ωB97M-V_eV": 2.5}, {"dissociative attachment": "e⁻ + Hf(NEtMe)4 → Hf(NEtMe)3⁻ + NEtMe", "eV": {"ωB97M-V": 4.1, "PBE0-D3(BJ)": 3.9, "r²SCAN-D4": 3.79, "B2GP-PLYP-D3(BJ)": 4.07}, "agreement": "They agree on its sign, and span 0.31 eV (8% of ωB97M-V's).", "of_which_eV": {"zero-point": -0.2, "spin–orbit": 0.06}, "dissociation_energy_of_Hf(NEtMe)4⁻_into_these_in_ωB97M-V_eV": 3.37}, {"dissociative attachment": "e⁻ + Hf(NEtMe)4 → Hf(NEtMe)3 + NEtMe⁻", "eV": {"ωB97M-V": 3.6, "PBE0-D3(BJ)": 3.44, "r²SCAN-D4": 3.31, "B2GP-PLYP-D3(BJ)": 3.64}, "agreement": "They agree on its sign, and span 0.33 eV (9% of ωB97M-V's).", "of_which_eV": {"zero-point": -0.19, "spin–orbit": 0.02}, "dissociation_energy_of_Hf(NEtMe)4⁻_into_these_in_ωB97M-V_eV": 2.88}, {"ion pair": "e⁻ + Hf(NEtMe)4 → Hf(NEtMe)3⁺ (rearranged) + NEtMe⁻ + e⁻", "eV": {"ωB97M-V": 8.41, "PBE0-D3(BJ)": 8.25, "r²SCAN-D4": 8.13, "B2GP-PLYP-D3(BJ)": 8.38}, "agreement": "They agree on its sign, and span 0.28 eV (3% of ωB97M-V's).", "of_which_eV": {"zero-point": -0.15, "spin–orbit": 0.0}}]}], "notes": ["In ωB97M-V the lowest dissociative ionisation here is e⁻ + Hf(NEtMe)4 → Hf(NEtMe)3⁺ (rearranged) + NEtMe + 2 e⁻, at 8.98 eV. It's the lowest in the other methods too.", "In ωB97M-V the lowest dissociative attachment here is e⁻ + Hf(NEtMe)4 → Hf(NEtMe)3 + NEtMe⁻, at 3.60 eV. It's the lowest in the other methods too."]}, "structures": [{"species": "Hf(NEtMe)4", "spin": "singlet", "in_ωB97X-D3(BJ)": {"parts": [{"part": "Hf", "count": 1, "Hirshfeld_charge_e": 0.68}, {"part": "NEtMe", "count": 3, "distances_Å": {"Hf–N": 2.061}, "Hirshfeld_charge_e": -0.16}, {"part": "NEtMe", "count": 1, "distances_Å": {"Hf–N": 2.045}, "Hirshfeld_charge_e": -0.17}], "angles_degrees": {"N–Hf–N": [107, 108, 109, 115]}, "zero_point_energy_eV": 12.031, "atoms_Å": "Hf 0.000 0.000 0.000; C 1.003 -1.014 -2.866; C 0.675 0.470 -3.004; N 0.202 1.051 -1.762; C -0.200 2.433 -1.928; H 1.743 -1.191 -2.066; H 0.104 -1.603 -2.627; H 1.431 -1.409 -3.800; H -0.086 0.597 -3.803; H 1.576 1.014 -3.359; H -0.562 2.854 -0.978; H 0.638 3.068 -2.280; H -1.021 2.538 -2.667; C -3.297 1.888 1.950; C -2.154 0.894 2.167; N -0.963 1.170 1.384; C -0.272 2.390 1.759; H -3.580 1.931 0.886; H -3.015 2.906 2.263; H -4.186 1.597 2.533; H -1.900 0.868 3.248; H -2.503 -0.121 1.912; H -0.830 3.309 1.494; H 0.704 2.451 1.243; H -0.062 2.430 2.847; C -2.843 -0.619 -1.286; C -2.282 -1.952 -0.801; N -0.986 -1.806 -0.163; C -0.412 -3.090 0.185; H -2.200 -0.172 -2.062; H -2.928 0.107 -0.460; H -3.849 -0.746 -1.712; H -3.003 -2.422 -0.099; H -2.209 -2.647 -1.665; H 0.575 -2.964 0.655; H -0.271 -3.734 -0.708; H -1.053 -3.653 0.893; C 2.408 -0.039 3.172; C 1.874 -0.945 2.060; N 1.878 -0.353 0.730; C 3.191 -0.086 0.189; H 2.327 -0.535 4.152; H 1.834 0.899 3.209; H 3.467 0.214 3.014; H 0.831 -1.223 2.315; H 2.440 -1.900 2.056; H 3.813 -1.004 0.147; H 3.756 0.665 0.774; H 3.103 0.307 -0.836"}}, {"species": "Hf(NEtMe)4⁺", "spin": "doublet", "⟨S²⟩_in_ωB97M-V": 0.76, "starts_relaxed": {"by the learned potential": 38, "by DFT": 3}, "in_ωB97X-D3(BJ)": {"parts": [{"part": "Hf", "count": 1, "Hirshfeld_charge_e": 0.69, "Hirshfeld_spin": 0.01}, {"part": "NEtMe", "count": 2, "distances_Å": {"Hf–N": 2.007}, "Hirshfeld_charge_e": -0.02, "Hirshfeld_spin": 0.01}, {"part": "NEtMe", "count": 1, "distances_Å": {"Hf–N": 2.28}, "Hirshfeld_charge_e": 0.4, "Hirshfeld_spin": 0.93}, {"part": "NEtMe", "count": 1, "distances_Å": {"Hf–N": 2.024}, "Hirshfeld_charge_e": -0.03, "Hirshfeld_spin": 0.03}], "angles_degrees": {"N–Hf–N": [105, 107, 109, 110, 116]}, "zero_point_energy_eV": 12.07, "atoms_Å": "Hf 0.000 0.000 0.000; C 0.521 -0.560 -3.490; C 0.909 0.834 -3.018; N 0.722 0.998 -1.584; C 1.301 2.229 -1.058; H 1.095 -1.330 -2.949; H -0.549 -0.760 -3.335; H 0.727 -0.674 -4.564; H 0.324 1.599 -3.565; H 1.970 1.024 -3.264; H 1.196 2.278 0.049; H 2.384 2.302 -1.264; H 0.812 3.133 -1.465; C -2.926 -0.021 2.435; C -1.840 1.061 2.527; N -1.348 1.391 1.203; C -1.824 2.634 0.655; H -2.546 -0.925 1.934; H -3.804 0.345 1.881; H -3.249 -0.291 3.450; H -2.230 1.962 3.027; H -0.991 0.678 3.114; H -2.918 2.717 0.781; H -1.558 2.730 -0.407; H -1.371 3.472 1.219; C -2.694 -0.259 -1.431; C -2.203 -1.686 -1.208; N -0.988 -1.721 -0.402; C -0.570 -3.080 -0.088; H -1.919 0.383 -1.890; H -3.032 0.200 -0.488; H -3.550 -0.240 -2.121; H -3.000 -2.269 -0.708; H -2.027 -2.179 -2.183; H 0.376 -3.079 0.471; H -0.411 -3.669 -1.009; H -1.330 -3.607 0.519; C 1.481 -0.530 3.729; C 1.150 -1.181 2.387; N 1.541 -0.393 1.218; C 2.971 -0.162 1.090; H 1.050 -1.110 4.559; H 1.093 0.500 3.780; H 2.567 -0.482 3.891; H 0.055 -1.367 2.330; H 1.614 -2.185 2.341; H 3.530 -1.114 1.135; H 3.361 0.498 1.884; H 3.189 0.309 0.120"}}, {"species": "Hf(NEtMe)4⁻", "spin": "doublet", "⟨S²⟩_in_ωB97M-V": 0.75, "starts_relaxed": {"by the learned potential": 38, "by DFT": 3}, "in_ωB97X-D3(BJ)": {"parts": [{"part": "Hf", "count": 1, "Hirshfeld_charge_e": 0.54, "Hirshfeld_spin": 0.69}, {"part": "NEtMe", "count": 3, "distances_Å": {"Hf–N": 2.142}, "Hirshfeld_charge_e": -0.4, "Hirshfeld_spin": 0.09}, {"part": "NEtMe", "count": 1, "distances_Å": {"Hf–N": 2.114}, "Hirshfeld_charge_e": -0.37, "Hirshfeld_spin": 0.07}], "angles_degrees": {"N–Hf–N": [96, 97, 98, 103, 132, 137]}, "zero_point_energy_eV": 11.869, "atoms_Å": "Hf 0.000 0.000 0.000; C 1.166 -0.208 -3.178; C 0.173 0.948 -3.097; N -0.374 1.137 -1.777; C -1.364 2.187 -1.792; H 2.016 -0.039 -2.497; H 0.687 -1.152 -2.874; H 1.556 -0.320 -4.206; H -0.645 0.757 -3.834; H 0.671 1.880 -3.461; H -1.797 2.322 -0.789; H -0.939 3.169 -2.111; H -2.204 1.974 -2.497; C 1.081 2.934 0.921; C -0.264 2.743 1.619; N -0.819 1.435 1.377; C -2.028 1.244 2.128; H 0.981 2.776 -0.167; H 1.816 2.204 1.297; H 1.479 3.949 1.087; H -0.127 2.924 2.714; H -0.963 3.549 1.283; H -1.874 1.356 3.229; H -2.431 0.231 1.956; H -2.833 1.970 1.856; C -2.870 -1.185 -1.312; C -1.940 -2.364 -1.035; N -0.641 -1.961 -0.559; C 0.220 -3.109 -0.414; H -2.443 -0.528 -2.085; H -3.009 -0.573 -0.405; H -3.862 -1.536 -1.647; H -2.437 -3.052 -0.306; H -1.845 -2.962 -1.973; H 1.213 -2.802 -0.051; H 0.364 -3.657 -1.376; H -0.185 -3.859 0.308; C 1.392 -0.258 3.612; C 1.209 -1.147 2.375; N 1.688 -0.575 1.136; C 3.113 -0.493 1.030; H 0.981 -0.739 4.518; H 0.867 0.696 3.451; H 2.457 -0.042 3.802; H 0.120 -1.351 2.267; H 1.669 -2.147 2.562; H 3.610 -1.487 1.146; H 3.591 0.180 1.779; H 3.387 -0.105 0.034"}}], "notes_on_the_results": {"doubts": ["Hf(NEtMe)4⁻ holds its electron so weakly that more diffuse functions might bind it markedly more."]}, "run_times": ["ωB97X-D3(BJ) relaxations of a neutral species, with its vibrations, and its single points in four functionals and with spin–orbit coupling, and its ions at that structure, its Hartree–Fock orbitals and its dipole in small fields, in PySCF (49 atoms): 6,421 s on 32 vCPUs (AMD EPYC).", "search over the ions' shapes, conformers and spins, with the learned potential OrbMol-v2, 3 runs (12 to 49 atoms): 121 to 976 s each on 4 vCPUs (AMD EPYC).", "ωB97X-D3(BJ) relaxations of a cation, with its vibrations, and its single points in four functionals and with spin–orbit coupling, in PySCF (49 atoms): 8,135 s on 32 vCPUs (AMD EPYC).", "ωB97X-D3(BJ) relaxations of an anion, with its vibrations, and its single points in four functionals and with spin–orbit coupling, in PySCF (49 atoms): 8,474 s on 32 vCPUs (Intel Xeon).", "ωB97X-D3(BJ) relaxations of a neutral species, with its vibrations, and its single points in four functionals and with spin–orbit coupling, and its ions at that structure, its Hartree–Fock orbitals and its dipole in small fields, in PySCF (37 atoms): 8,587 s on 16 vCPUs (AMD EPYC).", "ωB97X-D3(BJ) relaxations of a cation, with its vibrations, and its single points in four functionals and with spin–orbit coupling, in PySCF (37 atoms): 4,383 s on 16 vCPUs (AMD EPYC).", "ωB97X-D3(BJ) relaxations of an anion, with its vibrations, and its single points in four functionals and with spin–orbit coupling, in PySCF (37 atoms): 6,100 s on 16 vCPUs (AMD EPYC).", "ωB97X-D3(BJ) relaxations of a neutral species, with its vibrations, and its single points in four functionals and with spin–orbit coupling, and its ions at that structure, its Hartree–Fock orbitals and its dipole in small fields, in PySCF (12 atoms): 809 s on 4 vCPUs (AMD EPYC).", "ωB97X-D3(BJ) relaxations of a cation, with its vibrations, and its single points in four functionals and with spin–orbit coupling, in PySCF (12 atoms): 528 s on 4 vCPUs (AMD EPYC).", "ωB97X-D3(BJ) relaxations of an anion, with its vibrations, and its single points in four functionals and with spin–orbit coupling, in PySCF (12 atoms): 595 s on 4 vCPUs (AMD EPYC)."]}